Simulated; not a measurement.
{"formula": "Ni7Ga", "space_group": "Fm-3m", "property": "plasma frequency and Fermi velocity", "method": {"name": "r²SCAN", "program": "The DFT code and BoltzTraP2 26.3.1", "known_error": "In our tests on 28 metals, its plasma frequencies missed the measured ones by 13% in the median and were mostly too high, most of all in the magnets Fe and FeSn, at 1.7 and 2.6 times the measured."}, "notes": ["BoltzTraP2 interpolated the bands from 220 irreducible k-points. The sums over the Fermi surface are at 300 K, without spin–orbit coupling. The plasma frequency is Drude's, unscreened. All electrons are taken to have one mean free path λ, which isn't calculated. Correlations that make electrons heavier are left out.", "These are the figures of the magnetic order that is given, and can change much with that order.", "The remaining notes are on the crystal's structure and ground state.", "r²SCAN can give a metal moments that are too large, or that the real one lacks, and can choose the wrong order."], "structure": {"cell": {"a": 7.019}, "sites": [["Ni", "4a", 0, 0, 0], ["Ni", "24d", 0, 0.25, 0.25], ["Ga", "4b", 0.5, 0.5, 0.5]], "relaxed_in": "r²SCAN", "starting_structure": "a calculated one from the Alexandria database"}, "values": {"plasma_frequency_eV": 5.05, "rms_fermi_velocity_1e5_m_per_s": 3.11, "resistivity_times_mean_free_path_1e-16_ohm_m2": 7.2, "spin_polarisation_of_current_percent": 17}, "ground_state": {"method": "r²SCAN", "program": "dft", "energy_above_hull_meV_per_atom": 17, "magnetic_order": "ferromagnetic"}, "notes_on_the_results": {"notes": ["The mean plasma frequency is 3.86 eV for the majority spin and 3.25 eV for the minority spin, which add in squares. In these sums the two spins have 0.20 and 0.89 states per eV and atom, with root-mean-square velocities of 5.54 and 2.22 × 10⁵ m/s. With one relaxation time, the current's spin polarisation is 17%, in favour of the majority spin."]}, "run_times": {"this_property": ["r²SCAN single point with band energies, 2 runs (8 atoms, 1,024 k-points, spin-polarised): 24 s (bands at 45 k-points) and 28 s (bands at 84 k-points) on 4 vCPUs (AMD EPYC).", "r²SCAN single point with band energies, 3 runs (8 atoms, 1,024 k-points, spin-polarised): from 11 s (bands at 220 k-points) to 22 s (bands at 320 k-points) on 16 vCPUs (AMD EPYC), summing to 55 s.", "BoltzTraP2, band interpolation and Boltzmann transport, 3 runs (8 atoms, 15 bands): from 15 s (45 irreducible k-points) to 21 s (220 irreducible k-points) on 4 vCPUs (AMD EPYC), summing to 56 s.", "Together these used 22 vCPU-minutes."]}}